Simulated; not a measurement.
{"material": "amorphous Ga₀.₈Ti₀.₂O₁.₆ on GaN", "family": "amorphous insulators on GaN and silicon carbide", "design": {"channel": "GaN", "host": "Ga", "guest": "Ti", "share": 0.2, "nitrogen": 0}, "what": "one cell of amorphous Ga₀.₈Ti₀.₂O₁.₆", "formula": "Ga36Ti9O72", "method": "Quenched from the melt with the learned potential PET-MAD, which also gave the vibrations, and relaxed with its cell in r²SCAN (our DFT code). The gap with vibrations is from one snapshot, so its difference from the gap at rest is noisy. A gap is at Γ. It passes over one filled level for every 20 anions, and up to as many empty ones that are spread over fewer than ten atoms. The optical permittivity is from r²SCAN in VASP.", "check_against_measurements": {"summary": "Barriers for holes were compared with 18 photoemission values from three groups, mostly of simple oxides on GaN. A change of insulator within one group's values was 0.63 eV off, against 1.03 eV for predicting no change, but among the metal oxides alone it was hardly better than predicting no change. Barriers for electrons failed the same check (1.6 eV off, no better than no change), and oxynitrides, the interface's own dipole and the other properties are unchecked.", "properties": {"barrier for holes": {"bar": "missed, with an error in a change of 0.63 eV, where 0.5 was allowed and predicting no change gives 1.03", "least_change_taken_as_resolved": "0.65 eV"}}, "failed": {"barrier for electrons": "an error in a change of 1.63 eV, against a bar of 0.50 and 1.60 for predicting no change"}}, "known_limit": "Against 12 measured cases on GaN and SiC, ten of this method's conduction edges were within about 0.8 eV, as often high as low. MgO's was about 3 eV too low, and that of an oxide of Al and Ti 1.5 eV too high. So a change in the barrier for electrons between insulators was no better than predicting none.", "caveats": ["By our own rule, a cell is partly crystallised if its cations' strongest Bragg peak is over half a perfect crystal's. Glassy ones have 0.15 to 0.4 of it, and some lie between.", "The hybrid's gaps of these glasses can miss those of real films by about 2 eV either way. Silica's is 9.9 eV against a measured 8.9 (Afanas'ev and Stesmans, 2000), and MgO's barriers on GaN are 2.3 eV for holes and 0.1 for electrons, against a measured 1.2 and 2.8 (Supardan and colleagues, 2019)."], "quench_ps": 14.7, "partly_crystallised": false, "density_g_cm3": 4.624, "optical_permittivity_zz": 3.637, "gap_ev": {"r2scan": 3.112, "hse06": 4.258, "dielectric_dependent_pbe0": 5.25, "dielectric_dependent_pbe0_with_vibrations": 4.922}, "cations": {"Ga": {"anions_around": 4.361, "median_bond_angstrom": 1.886}, "Ti": {"anions_around": 5.333, "median_bond_angstrom": 1.939}}, "largest_force_left_ev_angstrom": 0.031, "structure_from_learned_potential": {"lattice_angstrom": [[11.366, 0.0, 0.0], [0.0, 11.366, 0.0], [0.0, 0.0, 11.366]], "sites_fractional": [["O", 0.9555, 0.8382, 0.3672], ["O", 0.007, 0.5237, 0.5056], ["O", 0.7452, 0.3521, 0.9093], ["O", 0.805, 0.9286, 0.2185], ["Ga", 0.1248, 0.5739, 0.8905], ["Ga", 0.278, 0.7989, 0.8502], ["Ga", 0.977, 0.2419, 0.7235], ["Ga", 0.7116, 0.3883, 0.7493], ["O", 0.1785, 0.6831, 0.487], ["O", 0.5592, 0.0747, 0.7896], ["O", 0.7873, 0.083, 0.4243], ["Ga", 0.1092, 0.5978, 0.6248], ["Ti", 0.3319, 0.3407, 0.441], ["O", 0.8266, 0.7494, 0.8213], ["Ga", 0.78, 0.9495, 0.0536], ["Ga", 0.5452, 0.9266, 0.8479], ["Ga", 0.9055, 0.832, 0.7061], ["O", 0.3765, 0.3784, 0.2686], ["O", 0.7523, 0.4328, 0.4587], ["Ga", 0.4093, 0.7332, 0.1843], ["O", 0.7229, 0.541, 0.708], ["Ga", 0.0577, 0.9661, 0.3351], ["O", 0.8921, 0.5572, 0.0032], ["Ga", 0.7678, 0.4792, 0.2887], ["O", 0.9665, 0.2661, 0.0529], ["O", 0.7931, 0.9074, 0.6195], ["Ga", 0.1601, 0.9546, 0.6576], ["Ti", 0.3342, 0.6263, 0.5008], ["O", 0.4146, 0.5156, 0.1027], ["O", 0.9704, 0.1278, 0.5973], ["O", 0.108, 0.4619, 0.0069], ["O", 0.1042, 0.3012, 0.6172], ["O", 0.2236, 0.8159, 0.7036], ["Ga", 0.0117, 0.0226, 0.8938], ["O", 0.5748, 0.7256, 0.2066], ["O", 0.6546, 0.6188, 0.9436], ["O", 0.4795, 0.5339, 0.8156], ["O", 0.2789, 0.5548, 0.6448], ["O", 0.1342, 0.4865, 0.2326], ["Ga", 0.0556, 0.7869, 0.4832], ["Ga", 0.0749, 0.2006, 0.486], ["Ga", 0.6251, 0.7439, 0.0511], ["O", 0.2143, 0.2431, 0.4147], ["Ti", 0.1375, 0.7809, 0.1084], ["O", 0.7924, 0.7629, 0.0811], ["O", 0.4227, 0.7577, 0.5414], ["O", 0.5872, 0.7984, 0.7399], ["O", 0.594, 0.0651, 0.2658], ["Ga", 0.873, 0.7661, 0.2369], ["O", 0.9228, 0.9237, 0.9843], ["Ga", 0.4289, 0.0044, 0.211], ["Ga", 0.8384, 0.225, 0.9641], ["Ti", 0.1132, 0.289, 0.9941], ["O", 0.0067, 0.692, 0.1734], ["O", 0.9242, 0.4616, 0.2525], ["O", 0.3774, 0.8699, 0.2556], ["O", 0.6311, 0.6618, 0.5189], ["O", 0.6367, 0.8985, 0.9828], ["Ga", 0.418, 0.5897, 0.954], ["Ga", 0.824, 0.0581, 0.5844], ["O", 0.3841, 0.9278, 0.8657], ["Ga", 0.9017, 0.7239, 0.9639], ["O", 0.5292, 0.279, 0.1351], ["Ga", 0.711, 0.9681, 0.3413], ["O", 0.7452, 0.1187, 0.0494], ["O", 0.0167, 0.1192, 0.3424], ["O", 0.5277, 0.0659, 0.5378], ["O", 0.1202, 0.9395, 0.4942], ["Ga", 0.5312, 0.4376, 0.1889], ["O", 0.2439, 0.4765, 0.4171], ["O", 0.459, 0.7354, 0.0179], ["O", 0.9921, 0.7306, 0.6168], ["Ga", 0.8859, 0.4262, 0.5479], ["Ga", 0.3692, 0.2349, 0.1646], ["O", 0.6885, 0.4632, 0.139], ["O", 0.3186, 0.3573, 0.809], ["Ga", 0.0051, 0.527, 0.1238], ["O", 0.0212, 0.9409, 0.7531], ["O", 0.4514, 0.4966, 0.5364], ["O", 0.9606, 0.3155, 0.43], ["O", 0.3913, 0.0812, 0.0742], ["O", 0.0535, 0.537, 0.7579], ["Ga", 0.2847, 0.0153, 0.9724], ["Ga", 0.5899, 0.4394, 0.4788], ["Ti", 0.572, 0.1642, 0.6633], ["Ga", 0.5106, 0.142, 0.4009], ["Ga", 0.6589, 0.1899, 0.167], ["Ga", 0.0521, 0.4516, 0.3667], ["O", 0.9052, 0.143, 0.8412], ["O", 0.6286, 0.8536, 0.4122], ["O", 0.2251, 0.0967, 0.6974], ["Ti", 0.228, 0.2548, 0.7129], ["Ga", 0.6342, 0.6853, 0.3518], ["O", 0.3792, 0.6304, 0.3303], ["O", 0.7874, 0.6504, 0.313], ["Ga", 0.6826, 0.6693, 0.7884], ["O", 0.5674, 0.3366, 0.6906], ["O", 0.145, 0.0953, 0.9529], ["O", 0.1231, 0.9062, 0.2039], ["O", 0.2759, 0.6401, 0.8901], ["O", 0.2369, 0.2722, 0.0891], ["Ga", 0.7473, 0.4932, 0.995], ["Ti", 0.2914, 0.5228, 0.2439], ["O", 0.5157, 0.2972, 0.434], ["O", 0.8627, 0.3532, 0.687], ["O", 0.5939, 0.511, 0.3269], ["Ti", 0.4031, 0.4461, 0.7064], ["O", 0.3829, 0.1339, 0.2997], ["O", 0.2516, 0.6742, 0.1512], ["Ga", 0.874, 0.2, 0.3429], ["Ti", 0.5736, 0.7967, 0.5644], ["O", 0.2152, 0.868, 0.9891], ["O", 0.0621, 0.7138, 0.9574], ["O", 0.3458, 0.3001, 0.6018], ["O", 0.7251, 0.1684, 0.6459], ["O", 0.7617, 0.2713, 0.2586], ["O", 0.0991, 0.283, 0.8313]]}, "structure_after_r2scan": {"lattice_angstrom": [[11.391, 0.056, -0.126], [0.056, 11.384, -0.188], [-0.126, -0.188, 11.337]], "sites_fractional": [["O", 0.9549, 0.8313, 0.3684], ["O", 0.0211, 0.5047, 0.4991], ["O", 0.7457, 0.3492, 0.9075], ["O", 0.8013, 0.9348, 0.2211], ["Ga", 0.1233, 0.5703, 0.8899], ["Ga", 0.2735, 0.7974, 0.8537], ["Ga", 0.9775, 0.2368, 0.7215], ["Ga", 0.7144, 0.3784, 0.746], ["O", 0.1863, 0.677, 0.4916], ["O", 0.5535, 0.0664, 0.7952], ["O", 0.7715, 0.0814, 0.4328], ["Ga", 0.1164, 0.5886, 0.6186], ["Ti", 0.3226, 0.3311, 0.4171], ["O", 0.8297, 0.7388, 0.8164], ["Ga", 0.782, 0.9494, 0.0542], ["Ga", 0.5406, 0.9215, 0.8536], ["Ga", 0.9046, 0.8216, 0.7019], ["O", 0.3753, 0.3827, 0.2543], ["O", 0.7572, 0.447, 0.4551], ["Ga", 0.4116, 0.7462, 0.1924], ["O", 0.7122, 0.5307, 0.7066], ["Ga", 0.0529, 0.958, 0.3398], ["O", 0.892, 0.5538, 0.0066], ["Ga", 0.7754, 0.4801, 0.2877], ["O", 0.967, 0.2682, 0.0487], ["O", 0.7861, 0.901, 0.6226], ["Ga", 0.1587, 0.9503, 0.6581], ["Ti", 0.3488, 0.6287, 0.5103], ["O", 0.4189, 0.5242, 0.1064], ["O", 0.9666, 0.1193, 0.5964], ["O", 0.1092, 0.4616, 0.0063], ["O", 0.1011, 0.2918, 0.6109], ["O", 0.2237, 0.8135, 0.7051], ["Ga", 0.0084, 0.0184, 0.8919], ["O", 0.5785, 0.741, 0.2087], ["O", 0.6574, 0.6192, 0.946], ["O", 0.4763, 0.532, 0.8255], ["O", 0.286, 0.5508, 0.6457], ["O", 0.1413, 0.4996, 0.2448], ["Ga", 0.0608, 0.7767, 0.4808], ["Ga", 0.0598, 0.2003, 0.4794], ["Ga", 0.6244, 0.7471, 0.0528], ["O", 0.1642, 0.2901, 0.3826], ["Ti", 0.1354, 0.7811, 0.1077], ["O", 0.7954, 0.7654, 0.0802], ["O", 0.4368, 0.763, 0.5477], ["O", 0.5902, 0.7947, 0.7461], ["O", 0.5832, 0.0718, 0.2671], ["Ga", 0.8743, 0.7647, 0.2346], ["O", 0.9216, 0.9247, 0.9824], ["Ga", 0.4153, 0.0191, 0.2325], ["Ga", 0.8372, 0.2222, 0.9628], ["Ti", 0.1107, 0.286, 0.9868], ["O", 0.0092, 0.6908, 0.1723], ["O", 0.9301, 0.4495, 0.2472], ["O", 0.3714, 0.8816, 0.2679], ["O", 0.6477, 0.6667, 0.5186], ["O", 0.6357, 0.8985, 0.9872], ["Ga", 0.4138, 0.5945, 0.9608], ["Ga", 0.8197, 0.0519, 0.5905], ["O", 0.3804, 0.9258, 0.8735], ["Ga", 0.9001, 0.7166, 0.9629], ["O", 0.5273, 0.2799, 0.1258], ["Ga", 0.699, 0.9682, 0.3381], ["O", 0.7448, 0.1174, 0.0446], ["O", 0.0039, 0.1087, 0.345], ["O", 0.5294, 0.0819, 0.5372], ["O", 0.1225, 0.9309, 0.4937], ["Ga", 0.5336, 0.4389, 0.1873], ["O", 0.2857, 0.4835, 0.4186], ["O", 0.4573, 0.7411, 0.0224], ["O", 0.9901, 0.7209, 0.6082], ["Ga", 0.8904, 0.4263, 0.5467], ["Ga", 0.3694, 0.2418, 0.1557], ["O", 0.6911, 0.4583, 0.1396], ["O", 0.3289, 0.3451, 0.7938], ["Ga", 0.0108, 0.5253, 0.1273], ["O", 0.0189, 0.9346, 0.7494], ["O", 0.4757, 0.5185, 0.5623], ["O", 0.9366, 0.3042, 0.4335], ["O", 0.3822, 0.0817, 0.0884], ["O", 0.0597, 0.5326, 0.7509], ["Ga", 0.2797, 0.0146, 0.9781], ["Ga", 0.5965, 0.461, 0.4769], ["Ti", 0.5734, 0.1599, 0.6761], ["Ga", 0.5234, 0.1654, 0.4065], ["Ga", 0.6528, 0.1864, 0.1593], ["Ga", 0.0564, 0.421, 0.358], ["O", 0.9073, 0.142, 0.8391], ["O", 0.6286, 0.8561, 0.4153], ["O", 0.2295, 0.0917, 0.692], ["Ti", 0.2324, 0.2499, 0.6997], ["Ga", 0.6401, 0.6905, 0.3503], ["O", 0.3867, 0.646, 0.3341], ["O", 0.7904, 0.6498, 0.3059], ["Ga", 0.6824, 0.6628, 0.7895], ["O", 0.5635, 0.3278, 0.6999], ["O", 0.1413, 0.0947, 0.9502], ["O", 0.1172, 0.9073, 0.2042], ["O", 0.2726, 0.6397, 0.8926], ["O", 0.2346, 0.2734, 0.0821], ["Ga", 0.7475, 0.4909, 0.9967], ["Ti", 0.2979, 0.5353, 0.2472], ["O", 0.5211, 0.321, 0.4262], ["O", 0.8652, 0.3515, 0.6834], ["O", 0.5934, 0.5226, 0.324], ["Ti", 0.413, 0.4469, 0.7067], ["O", 0.3774, 0.1611, 0.3159], ["O", 0.2553, 0.6824, 0.1542], ["Ga", 0.8572, 0.1877, 0.3476], ["Ti", 0.5883, 0.8001, 0.5698], ["O", 0.2097, 0.8693, 0.9913], ["O", 0.0597, 0.7115, 0.9556], ["O", 0.3343, 0.2929, 0.5719], ["O", 0.7277, 0.1625, 0.666], ["O", 0.7522, 0.2639, 0.2596], ["O", 0.1056, 0.2807, 0.8231]]}, "run_times": ["r²SCAN and HSE06 on the channel's crystal in our DFT code (4 atoms): 11 s on 16 vCPUs (Intel Xeon).", "melt, quench and vibrations of the glass with PET-MAD, 6 runs (117 atoms): 940 to 2,335 s each on 4 vCPUs (AMD EPYC, Intel Xeon).", "r²SCAN relaxation of the glass in our DFT code, 6 runs (117 atoms): 275 to 607 s each on 16 vCPUs (Intel Xeon).", "levels of the glass in our DFT code, once with HSE06 and twice with dielectric-dependent PBE0, 6 runs (117 atoms): 354 to 518 s each on 16 vCPUs (AMD EPYC, Intel Xeon).", "melt and quench of the insulator on the channel with PET-MAD, 10 runs (307 atoms): 1,610 to 1,977 s each on 16 vCPUs (AMD EPYC).", "r²SCAN relaxation of the stack in our DFT code, 10 runs (397 atoms): 468 to 921 s each on 16 vCPUs (AMD EPYC, Intel Xeon)."]}